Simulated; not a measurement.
{"title": "The resistivity that dilute O adds to Al2Lu", "method": "Plane-wave PAW DFT in our DFT code, at 570 eV with a Fermi–Dirac smearing of 0.1 eV. In a small cell of 96 sites, r²SCAN relaxed each defect from one or more shaken starts with no symmetry, and the lowest end was searched for lower electronic and magnetic states in each functional but LAK, which is run without spin, and only where r²SCAN finds no moment. A moment that gains under 0.01 eV is dropped. That form, and up to two within 0.2 eV of it, were then relaxed with their symmetry held in a large cell of 192 sites at the crystal's own lattice, which chose between them. The resistivity is that of a lone defect in the infinite metal, to all orders in the large cell's self-consistent potential (on 3×3×3 k-points), and is averaged over its equivalent sites and orientations. One at.% is one defect for each 100 of the crystal's atoms. PBEsol, RPBE and LAK take the same structure, scaled to their own volume of the crystal. It's the cold, dilute limit, with no phonons, clusters or Kondo effect, and with no spin–orbit coupling unless that is named.", "our tests": "In our r²SCAN tests on about ten symmetric defects in six good metals, a denser mesh or a smearing of 0.04 eV changed the resistivity by at most 2%, and a cell of half the size by at most 4% (or 5% for one very weak scatterer). On 28 impurities' places, about twice as many fresh starts of the same kinds found nothing lower by more than about 0.01 eV, but other kinds of start often did. The functionals' spread is no bound on the error. Every guest between the sites also had a separate search, which began with it in a host atom's place. That found a lower form for about one in twelve, all in compounds, and their records give that form or tell of it. About half of all the guests between the sites also had a wider search in VASP, which led to a form lower than ours for about 4% of them, so some of the rest probably have one too. Where H, B, C, N, O, F, P, S, Cl or Ar stands for a host atom, it was also searched from farther off that site. That found a lower form or pair at about one site in five, as their records say. Other guests had that search only in a few roomy hosts. About 600 of the searched sites also had a wider search in VASP, which led to a still lower form or pair at about 4% of them, so some of the rest probably have one too.", "lab check": "This method passed its lab check on elemental metals. The main method differed from the measured residual resistivities of 67 solutes and vacancies, in 12 elemental metals, by 30% on average, where our limit for passing is 35%. The 6 vacancies were off by a factor of 1.6 on average (5 too high), and the 12 solutes in cobalt by a factor of 1.6 on average (11 too low). The worst was a magnetic solute, too low by a factor of 4.9 in r²SCAN, but within a quarter in three other functionals. The main method differed from 6 less certain values, among them Ru's only two, by a factor of 2.3 on average. We found no measurement for Rh, Ir or a compound.", "host": {"formula": "Al2Lu", "structure": "C15", "space group": "Fd-3m (227)", "a, b and c in r²SCAN, Å": [7.704, 7.704, 7.704]}, "defects": [{"defect": "O between the sites", "the added resistivity in the dilute limit, in µΩ·cm per at.%, as a mean over directions": {"r²SCAN": 24.8, "PBEsol": 24.5, "RPBE": 23.3, "LAK": 24.1}, "the methods' range, as % of their mean": 6, "that resistivity from the small cell, in r²SCAN": {"relaxed": 24.9}, "the relaxed defect, in r²SCAN": {"nearest atoms' distances from it, Å (and those of their sites in the perfect crystal)": ["2 Al at 1.84 (1.66)", "1 Lu at 2.14 (1.94)"], "largest move of a host atom, Å": 0.2, "swelling of the crystal at a fixed number of sites, Å³, from the stress": 7.8, "Bader charge, e": -1.73, "host atoms' median Bader charges, e": {"Lu": 1.3, "Al": -0.65}}, "search": {"starts": 7, "of which ended in this form": 5, "next lowest ends, in r²SCAN": [{"eV higher, in the small cell": 0.94, "nearest atoms": {"Al": 3, "Lu": 1}, "shortest distance, Å": 1.89}, {"eV higher, in the small cell": 2.23, "nearest atoms": {"Al": 4}, "shortest distance, Å": 1.81}]}}, {"defect": "O bound to a vacancy on the Lu site", "the added resistivity in the dilute limit, in µΩ·cm per at.%, as a mean over directions": {"r²SCAN": 41.2, "PBEsol": 41.6, "RPBE": 39.4, "LAK": 39.9}, "the methods' range, as % of their mean": 5, "that resistivity from the small cell, in r²SCAN": {"relaxed": 41.2, "with the host's atoms left on their sites": 34.3}, "the relaxed defect, in r²SCAN": {"nearest atoms' distances from it, Å (and those of their sites in the perfect crystal)": ["2 Al at 1.85 (1.69)"], "largest move of a host atom, Å": 0.45, "distance from the site's middle, Å": 1.89, "swelling of the crystal at a fixed number of sites, Å³, from the stress": 1.7, "Bader charge, e": -1.71, "host atoms' median Bader charges, e": {"Lu": 1.3, "Al": -0.64}}, "search": {"starts": 8, "of which ended in this form": 2, "next lowest ends, in r²SCAN": [{"eV higher, in the large cell": 0.04, "nearest atoms": {"Al": 2, "Lu": 2}, "shortest distance, Å": 1.83}, {"eV higher, in the small cell": 1.14, "nearest atoms": {"Al": 3}, "shortest distance, Å": 1.89}, {"eV higher, in the small cell": 1.81, "nearest atoms": {"Al": 3, "Lu": 1}, "shortest distance, Å": 1.88}]}}, {"defect": "O bound to a vacancy on the Al site", "the added resistivity in the dilute limit, in µΩ·cm per at.%, as a mean over directions": {"r²SCAN": 36.5, "PBEsol": 35.9, "RPBE": 34.7, "LAK": 36.1}, "the methods' range, as % of their mean": 5, "that resistivity from the small cell, in r²SCAN": {"relaxed": 36.2, "with the host's atoms left on their sites": 35.8}, "the relaxed defect, in r²SCAN": {"nearest atoms' distances from it, Å (and those of their sites in the perfect crystal)": ["1 Al at 1.81 (1.77)", "1 Lu at 2.07 (1.94)", "1 Lu at 2.15 (2.26)"], "largest move of a host atom, Å": 0.14, "distance from the site's middle, Å": 1.74, "swelling of the crystal at a fixed number of sites, Å³, from the stress": 4.3}, "search": {"starts": 10, "of which ended in this form": 1, "next lowest ends, in r²SCAN": [{"eV higher, in the large cell": 0.17, "nearest atoms": {"Al": 2, "Lu": 1}, "shortest distance, Å": 1.83}, {"eV higher, in the small cell": 1.26, "nearest atoms": {"Al": 3}, "shortest distance, Å": 1.88}, {"eV higher, in the small cell": 1.7, "nearest atoms": {"Al": 1, "Lu": 3}, "shortest distance, Å": 1.85}]}}], "where it sits": {"about": "Each place's energy over the lowest one's, in eV, with any host atom that it replaces returned to the crystal. Vibrations are left out, and this doesn't say how much dissolves. The energies depend on the host's chemical potentials, and are given at the two outer bounds, where one of its own point defects costs nothing. A compound that forms a second phase first can stop an eV or more short of either. A functional is left out if those defects lack it, or if in it they would form by themselves. A place that is lowest at both bounds is lowest at any composition, and otherwise these don't settle it.", "at the bound that is rich in Al": {"between the sites": {"r²SCAN": 0.0, "PBEsol": 0.0, "RPBE": 0.0}, "bound to a vacancy on the Lu site": {"r²SCAN": 0.47, "PBEsol": 0.73, "RPBE": 0.39}, "bound to a vacancy on the Al site": {"r²SCAN": 1.91, "PBEsol": 1.81, "RPBE": 1.59}}, "at the bound that is rich in Lu": {"between the sites": {"r²SCAN": 0.0, "PBEsol": 0.0, "RPBE": 0.0}, "bound to a vacancy on the Lu site": {"r²SCAN": 2.79, "PBEsol": 2.77, "RPBE": 2.37}, "bound to a vacancy on the Al site": {"r²SCAN": 0.75, "PBEsol": 0.79, "RPBE": 0.6}}, "halfway between those": {"between the sites": {"r²SCAN": 0.0, "PBEsol": 0.0, "RPBE": 0.0}, "bound to a vacancy on the Lu site": {"r²SCAN": 1.63, "PBEsol": 1.75, "RPBE": 1.38}, "bound to a vacancy on the Al site": {"r²SCAN": 1.33, "PBEsol": 1.3, "RPBE": 1.09}}}, "series": ["The resistivity of O between the sites in conductors for wiring", "The resistivity of foreign atoms between the sites of Al2Lu", "The resistivity of O in place of an atom in conductors for wiring", "The resistivity of foreign atoms on the Lu site of Al2Lu", "The resistivity of foreign atoms on the Al site of Al2Lu"], "structures, in r²SCAN": {"crystal": {"primitive vectors, Å": [[0.0, 3.8518, 3.8518], [3.8518, 0.0, 3.8518], [3.8518, 3.8518, 0.0]], "atoms, Å": ["Lu 3.8518 3.8518 3.8518", "Lu 5.7778 5.7778 5.7778", "Al 0.963 0.963 0.963", "Al 2.8889 0.963 2.8889", "Al 2.8889 2.8889 0.963", "Al 0.963 2.8889 2.8889"], "supercell, in primitive vectors": [[-2, 2, -2], [2, -2, -2], [-2, -2, 2]]}, "O between the sites": {"place in the crystal, Å": [3.852, 3.852, 1.913], "nearest atoms, from there": ["O 0 0 0", "Al 1.065 1.065 -1.063", "Al -1.065 -1.065 -1.063", "Lu 0 0 2.138", "Lu 1.826 -1.826 0.024", "Lu -1.826 1.826 0.024", "Al -0.961 0.961 -2.929", "Al 0.961 -0.961 -2.929", "Al 2.954 1.036 0.983", "Al 1.036 2.954 0.983", "Al -1.036 -2.954 0.983", "Al -2.954 -1.036 0.983", "Al -2.885 0.951 2.907", "Al -0.951 2.885 2.907", "Al 0.951 -2.885 2.907", "Al 2.885 -0.951 2.907", "Al 2.936 2.936 -0.942", "Al -2.936 -2.936 -0.942", "Lu 0.008 3.846 -1.909", "Lu -0.008 -3.846 -1.909", "Lu -3.846 -0.008 -1.909", "Lu 3.846 0.008 -1.909", "Lu -1.937 -1.937 -3.868", "Lu 1.937 1.937 -3.868", "Lu -1.948 -1.948 3.878", "Lu 1.948 1.948 3.878"]}, "O bound to a vacancy on the Lu site": {"place in the crystal, Å": [3.852, 3.852, 3.852], "nearest atoms, from there": ["O 0 1.89 0", "Lu -1.639 1.738 -1.639", "Lu 1.639 1.738 1.639", "Lu 1.85 -1.834 -1.85", "Lu -1.85 -1.834 1.85", "Al 0.984 -2.925 0.984", "Al -0.984 -2.925 -0.984", "Al 2.931 -1.004 0.968", "Al 0.968 -1.004 2.931", "Al -0.968 -1.004 -2.931", "Al -2.931 -1.004 -0.968", "Al -1.065 2.966 1.065", "Al 1.065 2.966 -1.065", "Al -2.999 0.971 1.069", "Al -1.069 0.971 2.999", "Al 1.069 0.971 -2.999", "Al 2.999 0.971 -1.069", "Al 4.795 0.961 0.954", "Al -0.954 0.961 -4.795", "Al 0.954 0.961 4.795", "Al -4.795 0.961 -0.954", "Al -0.967 -4.8 0.967", "Al 0.967 -4.8 -0.967", "Al -4.825 -0.973 0.973", "Al -0.973 -0.973 4.825", "Al 0.973 -0.973 -4.825", "Al 4.825 -0.973 -0.973"]}, "O bound to a vacancy on the Al site": {"place in the crystal, Å": [0.963, 0.963, 0.963], "nearest atoms, from there": ["O 1.278 0.626 -1.004", "Al -1.87 -1.867 0.027", "Al -0.028 1.872 1.909", "Al -1.948 -0.031 -1.918", "Al 1.932 1.939 0.058", "Al 1.905 -0.003 1.993", "Al -0.093 -1.984 -1.964", "Lu 2.805 -0.888 -0.965", "Lu -0.955 2.883 -0.972", "Lu -2.927 0.968 0.979", "Lu -0.973 -0.981 2.927", "Lu 0.968 -2.943 0.992", "Lu 0.958 0.973 -3.017", "Al 1.926 -3.833 -1.92", "Al -3.849 -1.925 1.933", "Al -1.94 3.845 1.932", "Al 3.844 -1.936 1.937", "Al -1.935 1.921 3.854", "Al 1.917 -1.929 -3.859", "Al -3.85 1.934 -1.929", "Al -1.928 -3.853 1.934", "Al -1.932 1.933 -3.856", "Al 1.93 -1.946 3.869", "Al 1.955 3.88 -1.923", "Al 3.944 2.021 -1.961", "Lu 0.954 4.781 0.942"]}}, "run_times": ["r²SCAN relaxation of the perfect crystal in our DFT code (6 atoms): 14 s on 8 vCPUs (AMD EPYC).", "r²SCAN relaxations from several starts, without symmetry, in our DFT code, 3 runs (96 to 97 atoms): 3,822 to 5,414 s each on 16 vCPUs (AMD EPYC, Intel Xeon, Intel Xeon 6975P-C).", "r²SCAN search for lower electronic states in our DFT code, 3 runs (96 to 97 atoms): 400 to 1,631 s each on 16 vCPUs (AMD EPYC, AMD EPYC 9755, Intel Xeon 6975P-C).", "PBEsol stresses of the perfect crystal, for its volume, in our DFT code (6 atoms): 21 s on 8 vCPUs (AMD EPYC).", "PBEsol search for lower electronic states in our DFT code, 3 runs (96 to 97 atoms): 408 to 718 s each on 16 vCPUs (Intel Xeon, Intel Xeon 6975P-C).", "RPBE stresses of the perfect crystal, for its volume, in our DFT code (6 atoms): 22 s on 8 vCPUs (AMD EPYC).", "RPBE search for lower electronic states in our DFT code, 3 runs (96 to 97 atoms): 476 to 817 s each on 16 vCPUs (Intel Xeon, Intel Xeon 6975P-C).", "r²SCAN relaxation in our DFT code, 2 runs (192 to 193 atoms): 911 to 1,079 s each on 16 vCPUs (AMD EPYC 9755).", "r²SCAN residual resistivity in our DFT code, 6 runs (96 to 193 atoms): 338 to 927 s each on 16 vCPUs (AMD EPYC 9755, Intel Xeon, Intel Xeon 6975P-C).", "PBEsol residual resistivity in our DFT code, in which at least one calculation stopped for want of memory, 2 runs: 329 to 443 s each on 16 vCPUs (AMD EPYC, Intel Xeon 6975P-C).", "PBEsol residual resistivity in our DFT code, 2 runs (192 to 193 atoms): 24 to 29 s each on one H100.", "RPBE residual resistivity in our DFT code (193 atoms): 645 s on 16 vCPUs (Intel Xeon).", "LAK stresses of the perfect crystal, for its volume, in our DFT code (6 atoms): 20 s on 8 vCPUs (Intel Xeon).", "LAK residual resistivity in our DFT code, in which at least one calculation stopped for want of memory, 3 runs: 141 to 872 s each on 16 vCPUs (AMD EPYC 9755, Intel Xeon, Intel Xeon 6975P-C).", "LAK residual resistivity in our DFT code, 3 runs (192 to 193 atoms): 30 to 45 s each on one H100.", "r²SCAN single point on the perfect supercell in our DFT code, 2 runs (96 to 192 atoms): 21 to 45 s each on 16 vCPUs (AMD EPYC).", "PBEsol single point on the perfect supercell in our DFT code (192 atoms): 30 s on 16 vCPUs (AMD EPYC).", "RPBE single point on the perfect supercell in our DFT code (192 atoms): 34 s on 16 vCPUs (AMD EPYC).", "r²SCAN stresses of the perfect crystal, for its volume, in our DFT code (6 atoms): 19 s on 8 vCPUs (AMD EPYC).", "r²SCAN relaxation in our DFT code, in which at least one calculation stopped for want of memory, 3 runs: 221 to 453 s each on 16 vCPUs (AMD EPYC, Intel Xeon).", "r²SCAN relaxation in our DFT code, 3 runs (192 atoms): 31 to 47 s each on one H100.", "r²SCAN residual resistivity in our DFT code, in which at least one calculation stopped for want of memory, 2 runs: 649 to 663 s each on 16 vCPUs (Intel Xeon 6975P-C).", "r²SCAN residual resistivity in our DFT code, 2 runs (192 atoms): 28 to 36 s each on one H100.", "PBEsol residual resistivity in our DFT code (192 atoms): 736 s on 16 vCPUs (Intel Xeon).", "RPBE residual resistivity in our DFT code, in which at least one calculation stopped for want of memory, 2 runs: 271 to 644 s each on 16 vCPUs (Intel Xeon, Intel Xeon 6975P-C).", "RPBE residual resistivity in our DFT code, 2 runs (192 atoms): 29 to 31 s each on one H100."]}